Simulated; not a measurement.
{"material": "I4/mcm Pt₃Ge(112) on Fm-3m Co₂FeAl(110)", "family": "joints between two conductors", "design": {"substrate": "Co2FeAl", "film": "Pt3Ge", "fit": 1}, "method": "One abrupt interface between two stoichiometric slabs in vacuum, at 0 K, with the film strained to the substrate. Indices are on the axes of each space group's standard setting. Each crystal was relaxed beforehand in r²SCAN+rVV10 in VASP. The learned potential PET-MAD ranked its faces and endings, and with D3 chose the arrangement, and but for magnetic metals and some other magnets set the film's thinning and inner displacements and each slab's far face, which DFT holds as they are. r²SCAN+rVV10 in our DFT code (PAW, 480 eV, dipole correction) relaxed up to 6 Å on each side of the interface, and the same atoms of each slab alone, for up to three pairs of endings. The values are those of the pair with the highest work of separation less the cost of its two cuts, which is the potential's less what the bare slabs gain in DFT.", "check_against_measurements": {"summary": "The works were compared with published values for 30 pairs. The 6 pairs of solid elements, whose values rest on estimated surface energies, were 0.27 J/m² off (root mean square), but the 24 of a metal on a carbide, nitride or boride, mostly measured as liquid drops and then raised by 28% (the median by which the solid metals' calculated surface energies exceed their liquids' measured surface tensions), were 1.3 J/m² too high on average, and their differences hardly beat predicting none (1.15 against 1.26 J/m²). The work functions of 41 faces, nearly all of elements, were 0.31 eV off, and 0.11 eV too low on average. Works between other compounds, and the distance, are unchecked. About a fifth of the library was added after this comparison: most of its magnets, ordered alloys and semimetals, every crystal of over 24 atoms, and those with Pr, Nd or a noble gas.", "properties": {"work of separation": {"bar": "missed, with an error in a change of 1.18 J/m², against a bar of 0.45 and 1.44 for predicting no change", "least_change_taken_as_resolved": "1.45 J/m²"}, "contact potential": {"bar": "missed, with an error in a change of 0.41 eV, against a bar of 0.30 and 0.82 for predicting no change", "least_change_taken_as_resolved": "0.45 eV"}}}, "warnings": ["Nothing tests how far the two crystals would react in time, or whether this interface could be grown. Other faces, endings or oxygen contents can give very different values."], "caution": "Some of these results are doubtful; see the notes after them.", "substrate": {"formula": "Co2FeAl", "space_group": "Fm-3m", "lattice_lengths_A": [5.644, 5.644, 5.644], "face": "(110)", "cells_in_the_ending": 1, "outer_planes_before_relaxing": "Co₂FeAl, Co₂FeAl at 2.0 Å", "on_the_relaxed_bare_face": "each element's outermost atom lies at a depth of 0.0 Å for Al, 0.1 Å for Co and 0.1 Å for Fe", "bare_work_function_eV": 4.85}, "film": {"formula": "Pt3Ge", "space_group": "I4/mcm", "lattice_lengths_A": [5.519, 5.519, 7.98], "face": "(112)", "cells_in_the_ending": 1, "outer_planes_before_relaxing": "Pt₂, Pt at 1.1 Å, Ge₂ at 1.4 Å, Pt at 1.7 Å (the cut goes through a plane of Pt₄, and leaves it partly filled, with Pt₂)", "on_the_relaxed_bare_face": "each element's outermost atom lies at a depth of 0.0 Å for Pt and 0.6 Å for Ge", "note": "The lattice lengths are the unstrained crystal's, and the bare levels the strained film's.", "bare_work_function_eV": 5.02}, "fit": "1 cell of Pt₃Ge(112) on 2 of Co₂FeAl(110), with [11-1] along [001], in 45.0 Å² and 88 atoms; the film is strained by +2.3% and +1.1% in the plane and −1.4% along its normal", "values": {"work_of_separation_J_per_m2": 4.02, "shortest_distance_across_A": 2.41, "contact_potential_eV": 0.17}, "standard_errors": {}, "definitions": {"work_of_separation_J_per_m2": "The energy to part the interface into two relaxed slabs, with the film still strained.", "shortest_distance_across_A": "The shortest distance between an atom of the substrate and one of the film.", "contact_potential_eV": "The film's work function less the substrate's, on the bare faces that join."}, "search": ["the learned potential PET-MAD, with D3's dispersion, relaxed 30 placings of 3 pairs of endings, and has a work of separation of 3.56 J/m² for this one", "Co₂FeAl ends, before relaxing and in one cell of its face, in Co₂FeAl, Co₂FeAl at 2.0 Å", "Pt₃Ge ends, before relaxing and in one cell of its face, in Pt₂, Pt at 1.1 Å, Ge₂ at 1.4 Å, Pt at 1.7 Å (the cut goes through a plane of Pt₄, and leaves it partly filled, with Pt₂)", "the potential has no spin, and was given Ni in place of Co and Cr in place of Fe", "in the search, ferromagnetic Co₂FeAl kept its bulk's structure throughout"], "other_endings": ["in the same DFT with Pt₃Ge ending in Ge, Pt at 0.3 Å, Pt₄ at 1.4 Å, Pt at 2.5 Å (the cut goes through a plane of Ge₂, and leaves it partly filled, with Ge), which ranks 0.13 J/m² behind: contact potential +0.31 eV and work of separation 3.74 J/m², with a bare work function of 5.16 eV for Pt₃Ge and Ge–Co nearest across (its joined cell's furthest atom, of Ge, moved 0.54 Å; less sure, for a slab that may have changed form)", "in the same DFT with Pt₃Ge ending in Ge₂, Pt at 0.3 Å, Pt₄ at 1.4 Å, Pt at 2.5 Å, which ranks 0.71 J/m² behind: contact potential +0.07 eV and work of separation 3.31 J/m², with a bare work function of 4.92 eV for Pt₃Ge and Ge–Co nearest across (its joined cell's furthest atom, of Ge, moved 0.51 Å)"], "bonding": "shortest distance across 2.41 Å (Ge–Co, the film's atom first); contacts within 1.17 times their covalent radii and 0.7 Å of both atoms' shortest: Ge–Co 8.9 per nm² at 2.41–2.54 Å, Pt–Al 8.9 per nm² at 2.47–2.57 Å, Pt–Fe 4.4 per nm² at 2.54–2.60 Å, Pt–Co 17.8 per nm² at 2.56–2.79 Å, Ge–Fe 4.4 per nm² at 2.75–2.83 Å", "structure": {"cell_A": [[0.0, 5.644, 0.0], [-7.981, 0.0, 0.0], [0.0, 0.0, 38.4]], "symbols": "Co Co Fe Al Co Co Fe Al Co Co Fe Al Co Co Fe Al Co Co Fe Al Co Co Fe Al Co Co Fe Al Co Co Fe Al Co Co Fe Al Co Co Fe Al Co Co Fe Al Co Co Fe Al Pt Pt Pt Ge Ge Pt Pt Pt Pt Pt Pt Ge Ge Pt Pt Pt Pt Pt Pt Ge Ge Pt Pt Pt Pt Pt Pt Ge Ge Pt Pt Pt Pt Pt Pt Ge Ge Pt Pt Pt", "substrate_atoms": 48, "positions_from_the_learned_potential_A": [[-3.99, 4.23, 6.84], [-3.99, 1.41, 6.84], [-2.0, 2.82, 6.84], [-2.0, 0.0, 6.84], [-2.0, 1.41, 8.83], [-2.0, 4.23, 8.83], [-3.99, 0.0, 8.83], [-3.99, 2.82, 8.83], [-3.99, 4.23, 10.83], [-3.99, 1.41, 10.83], [-2.0, 2.82, 10.83], [-2.0, 0.0, 10.83], [-2.0, 1.41, 12.82], [-2.0, 4.23, 12.82], [-3.99, 0.0, 12.82], [-3.99, 2.82, 12.82], [-3.99, 4.23, 14.82], [-3.99, 1.41, 14.82], [-2.0, 2.82, 14.82], [-2.0, 0.0, 14.82], [-2.0, 1.41, 16.81], [-2.0, 4.23, 16.81], [-3.99, 0.0, 16.81], [-3.99, 2.82, 16.81], [0.0, 4.23, 6.84], [0.0, 1.41, 6.84], [-5.99, 2.82, 6.84], [-5.99, 0.0, 6.84], [-5.99, 1.41, 8.83], [-5.99, 4.23, 8.83], [0.0, 0.0, 8.83], [0.0, 2.82, 8.83], [0.0, 4.23, 10.83], [0.0, 1.41, 10.83], [-5.99, 2.82, 10.83], [-5.99, 0.0, 10.83], [-5.99, 1.41, 12.82], [-5.99, 4.23, 12.82], [0.0, 0.0, 12.82], [0.0, 2.82, 12.82], [0.0, 4.23, 14.82], [0.0, 1.41, 14.82], [-5.99, 2.82, 14.82], [-5.99, 0.0, 14.82], [-5.99, 1.41, 16.81], [-5.99, 4.23, 16.81], [0.0, 0.0, 16.81], [0.0, 2.82, 16.81], [-4.28, 3.13, 31.56], [-4.72, 0.27, 31.48], [-2.27, 1.43, 30.78], [-2.49, 4.68, 30.89], [-6.44, 4.39, 30.7], [-6.16, 2.0, 29.95], [-0.26, 0.46, 29.2], [-4.02, 0.5, 28.94], [-0.64, 3.44, 29.77], [-3.55, 3.34, 28.97], [-6.18, 4.48, 28.23], [-6.24, 2.04, 27.56], [-1.91, 1.82, 27.98], [-2.16, 4.93, 27.28], [-4.36, 3.29, 26.39], [-0.11, 3.28, 26.4], [-4.7, 0.48, 26.4], [-7.75, 0.45, 26.39], [-2.23, 1.65, 25.5], [-2.24, 4.79, 24.86], [-6.21, 4.55, 25.18], [-6.23, 2.05, 24.55], [-0.39, 0.45, 23.51], [-4.08, 0.37, 23.7], [-0.83, 3.25, 23.6], [-3.75, 3.19, 23.69], [-6.24, 4.41, 22.85], [-6.49, 1.87, 22.13], [-2.34, 1.61, 22.32], [-2.33, 4.89, 21.59], [-4.56, 3.03, 21.11], [-7.96, 3.5, 20.99], [-4.94, 0.2, 21.07], [-7.82, 0.51, 20.49], [-2.03, 2.27, 20.02], [-1.61, 0.11, 18.82], [-6.15, 5.31, 18.91], [-6.54, 2.82, 18.91], [-4.18, 1.4, 18.78], [-3.52, 4.26, 18.95]], "relaxed_positions_A": [[-3.99, 4.23, 6.84], [-3.99, 1.41, 6.84], [-2.0, 2.82, 6.84], [-2.0, 0.0, 6.84], [-2.0, 1.41, 8.83], [-2.0, 4.23, 8.83], [-3.99, 0.0, 8.83], [-3.99, 2.82, 8.83], [-3.99, 4.23, 10.83], [-3.99, 1.41, 10.83], [-2.0, 2.82, 10.83], [-2.0, 0.0, 10.83], [-2.0, 1.42, 12.83], [-2.0, 4.23, 12.83], [-4.0, 0.0, 12.8], [-4.0, 2.83, 12.8], [-4.0, 4.25, 14.79], [-4.0, 1.41, 14.78], [-2.0, 2.83, 14.82], [-2.0, -0.0, 14.81], [-2.03, 1.4, 16.82], [-2.0, 4.25, 16.88], [-3.99, 0.02, 16.67], [-3.99, 2.83, 16.72], [0.0, 4.23, 6.84], [0.0, 1.41, 6.84], [-5.99, 2.82, 6.84], [-5.99, 0.0, 6.84], [-5.99, 1.41, 8.83], [-5.99, 4.23, 8.83], [0.0, 0.0, 8.83], [0.0, 2.82, 8.83], [0.0, 4.23, 10.83], [0.0, 1.41, 10.83], [-5.99, 2.82, 10.83], [-5.99, 0.0, 10.83], [-5.99, 1.42, 12.84], [-5.99, 4.23, 12.84], [-0.0, 0.0, 12.83], [-0.0, 2.82, 12.83], [-0.0, 4.24, 14.87], [-0.01, 1.41, 14.87], [-6.0, 2.82, 14.84], [-6.0, 0.01, 14.84], [-5.99, 1.41, 16.92], [-5.98, 4.23, 16.86], [-0.02, 0.01, 16.82], [-0.0, 2.82, 16.87], [-4.43, 3.2, 31.54], [-4.87, 0.35, 31.46], [-2.42, 1.51, 30.75], [-2.63, 4.75, 30.87], [-6.58, 4.46, 30.67], [-6.31, 2.08, 29.93], [-0.41, 0.54, 29.18], [-4.17, 0.58, 28.91], [-0.79, 3.52, 29.74], [-3.7, 3.42, 28.95], [-6.33, 4.55, 28.21], [-6.38, 2.11, 27.54], [-2.06, 1.9, 27.95], [-2.31, 5.01, 27.25], [-4.51, 3.37, 26.37], [-0.26, 3.36, 26.38], [-4.84, 0.55, 26.38], [-7.9, 0.53, 26.37], [-2.38, 1.72, 25.47], [-2.39, 4.86, 24.84], [-6.36, 4.62, 25.16], [-6.38, 2.13, 24.52], [-0.51, 0.47, 23.56], [-4.25, 0.46, 23.69], [-0.91, 3.25, 23.74], [-3.9, 3.24, 23.7], [-6.37, 4.51, 22.79], [-6.68, 2.05, 22.09], [-2.41, 2.31, 21.88], [-2.46, 5.54, 21.58], [-4.59, 3.18, 21.09], [-8.39, 3.65, 21.13], [-5.09, 0.41, 21.06], [-7.97, 0.62, 20.45], [-1.39, 2.74, 18.91], [-1.88, 0.02, 18.95], [-6.21, 5.5, 18.9], [-6.65, 2.9, 19.06], [-3.98, 1.5, 18.81], [-3.94, 4.24, 18.78]], "largest_force_eV_per_A": 0.079}, "notes_on_the_results": {"warnings": ["The joined cell has rearranged, moving an atom of Pt in Pt₃Ge by 1.9 Å, and another search could end elsewhere.", "In the joined cell, through much of the slab of Pt₃Ge, some distances between neighbours have changed by about 0.4 Å beyond any strain, so it may no longer have the structure that is named."]}, "run_times": ["structure search with the learned potential PET-MAD and D3 (88 atoms): 271 s on 16 vCPUs (AMD EPYC).", "r²SCAN+rVV10 relaxation of a slab in our DFT code, 9 runs (40 to 88 atoms): 90 to 3,883 s each on 16 vCPUs (Intel Xeon).", "r²SCAN+rVV10 single point of a slab in our DFT code, 7 runs (40 to 88 atoms): 34 to 1,005 s each on 16 vCPUs (AMD EPYC, Intel Xeon)."]}